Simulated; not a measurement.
{"formula": "Rh2IrGa3", "space_group": "P4/mmm", "property": "orbital make-up of the electronic states", "method": {"name": "r²SCAN, with Löwdin's projections of the states", "program": "our DFT code", "known_error": "In our tests on 61 crystals, our DFT code and VASP agreed within 0.05 eV on a centre and 1 point on a share nine times in ten, but another choice of orbitals often changes a share by 10 to 60% of itself, and typically moves a centre by 0.1 eV, or by 0.3 for an early metal's d and 0.7 for a metal's p."}, "notes": ["Our DFT code projects the states on free atoms' orbitals, made orthogonal by Löwdin's method, and our own script averages over energy, so counts and shares are approximate.", "A shell's centre is the mean energy of the middle 80% of its filled states, over all its element's atoms, and its marks are the means around their 10% and 90% points. Its count includes its share of the bonds, so a formally empty shell has one too.", "Energies are from the Fermi level, and states are counted down to −12 eV, or −17 for Ga 4s and Ga 4p. A shell may have gaps between its marks, so its centre is a mean and needn't be a level. Weight in a distant band can pull a mark far out, and the centre too.", "Densities of states are of both spins, and are converged to about 5%, except beside narrow peaks and in dips. Those at the Fermi level are averaged over about 0.1 eV, so beside a steep edge they take in its tail.", "The rest of the states lies in shells that aren't named, such as most elements' outer s, or in no orbital, as between the atoms. Most metals' empty p shells aren't projected on, so their neighbours' counts and shares take in part of that weight.", "These states are calculated without spin–orbit coupling, which would split Ir 5d."], "values": {"filled_shells": {"Rh 4d": {"electrons_per_atom": 8.4, "centre_eV": -3.32, "lower_mark_eV": -5.9, "upper_mark_eV": -1.7}, "Ir 5d": {"electrons_per_atom": 8.1, "centre_eV": -3.68, "lower_mark_eV": -6.6, "upper_mark_eV": -1.8}, "Ga 4s": {"electrons_per_atom": 1.0, "centre_eV": -8.49, "lower_mark_eV": -10.8, "upper_mark_eV": -4.7}, "Ga 4p": {"electrons_per_atom": 2.1, "centre_eV": -5.24, "lower_mark_eV": -9.3, "upper_mark_eV": -2.0}}, "states_at_the_fermi_level_per_eV_per_atom": 0.3, "mean_states_per_eV_per_atom_in_ranges_from_the_fermi_level": {"−1.5 to 0 eV": 0.22, "−0.3 to 0 eV": 0.23, "0 to 0.3 eV": 0.58, "0 to 1.5 eV": 0.47}, "shares_at_the_fermi_level_percent": {"Rh 4d": 49, "Ga 4p": 21, "Ir 5d": 15, "Ga 4s": 10, "the rest": 5}, "states_at_the_fermi_level_per_eV_per_atom_of_its_element": {"Rh 4d": 0.44, "Ir 5d": 0.28, "Ga 4s": 0.057, "Ga 4p": 0.12}}, "structure": {"cell": {"a": 3.01, "c": 9.039}, "sites": [["Rh", "2g", 0, 0, 0.3342], ["Ir", "1a", 0, 0, 0], ["Ga", "1d", 0.5, 0.5, 0.5], ["Ga", "2h", 0.5, 0.5, 0.1695]], "relaxed_in": "r²SCAN", "starting_structure": "a calculated one from the Alexandria database"}, "ground_state": {"method": "r²SCAN", "program": "our DFT code", "energy_above_hull_meV_per_atom": 2, "magnetic_order": "none"}, "notes_on_the_results": {"notes": ["Within 1.5 eV of the Fermi level the density of states, per eV and atom and averaged over about 0.1 eV, is highest (0.73) at +0.25 eV. It stays above half of that from +0.08 to +1.18 eV. Within 1.5 eV of the Fermi level it is lowest (0.16) at −0.45 eV."]}, "run_times": {"this_property": ["Our DFT code, r²SCAN single point with density of states (6 atoms, 576 k-points, 3,872-point k-mesh for the density of states): 34 s on 4 vCPUs (AMD EPYC)."]}}